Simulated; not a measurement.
{"formula": "WMnP", "space_group": "Pnma", "property": "Bader charges", "method": {"name": "r²SCAN, with Bader's analysis of the density", "program": "our DFT code", "known_error": "In our tests on over 100 crystals, our DFT code's and VASP's mean charges of an element differed by 0.01 e in the median, and by about 0.3 e at most, in perchlorates, where our DFT code's match a calculation with all the electrons."}, "notes": ["A Bader charge is not an oxidation state: in a salt it's usually smaller, and in an alloy it also counts how the atoms share the space.", "Our own script averages the atoms' charges, and gives any maximum of the density on a bond between two like atoms of a non-metal or metalloid to those atoms.", "Electrons between the atoms, as in an electride, count as an atom's unless the density has a maximum there.", "The values leave out spin–orbit coupling.", "The remaining notes are on the crystal's structure and ground state.", "r²SCAN can give a metal moments that are too large, or that the real one lacks, and can choose the wrong order."], "structure": {"cell": {"a": 5.793, "b": 3.733, "c": 6.98}, "sites": [["W", "4c", 0.0408, 0.25, 0.1681], ["Mn", "4c", 0.1382, 0.25, 0.5543], ["P", "4c", 0.2534, 0.25, 0.865]], "relaxed_in": "r²SCAN", "starting_structure": "a calculated one from the Alexandria database"}, "values": {"mean_charges_e": {"W": 0.77, "Mn": 0.44, "P": -1.21}, "mean_basin_volumes_Å3": {"W": 14.0, "Mn": 9.7, "P": 14.1}}, "ground_state": {"method": "r²SCAN", "program": "our DFT code", "energy_above_hull_meV_per_atom": 107, "magnetic_order": "antiferromagnetic"}, "run_times": {"this_property": ["Our DFT code, r²SCAN single point with Bader charges (12 atoms, 540 k-points, spin-polarised): 62 s on 16 vCPUs (AMD EPYC)."]}}